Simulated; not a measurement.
{"formula": "MgTiIrPt", "space_group": "F-43m", "property": "orbital make-up of the electronic states", "method": {"name": "r²SCAN, with Löwdin's projections of the states", "program": "our DFT code", "known_error": "In our tests on 61 crystals, our DFT code and VASP agreed within 0.05 eV on a centre and 1 point on a share nine times in ten, but another choice of orbitals often changes a share by 10 to 60% of itself, and typically moves a centre by 0.1 eV, or by 0.3 for an early metal's d and 0.7 for a metal's p."}, "notes": ["Our DFT code projects the states on free atoms' orbitals, made orthogonal by Löwdin's method, and our own script averages over energy, so counts and shares are approximate.", "A shell's centre is the mean energy of the middle 80% of its filled states, over all its element's atoms, and its marks are the means around their 10% and 90% points. Its count includes its share of the bonds, so a formally empty shell has one too.", "Energies are from the Fermi level, and states are counted down to −12 eV, or −17 for Ti 3d. A shell may have gaps between its marks, so its centre is a mean and needn't be a level. Weight in a distant band can pull a mark far out, and the centre too.", "Densities of states are of both spins, and are converged to about 5%, except beside narrow peaks and in dips. Those at the Fermi level are averaged over about 0.1 eV, so beside a steep edge they take in its tail.", "The rest of the states lies in shells that aren't named, such as most elements' outer s, or in no orbital, as between the atoms. Most metals' empty p shells aren't projected on, so their neighbours' counts and shares take in part of that weight.", "These states are calculated without spin–orbit coupling, which would split Ir 5d and Pt 5d."], "values": {"filled_shells": {"Ti 3d": {"electrons_per_atom": 2.8, "centre_eV": -3.16, "lower_mark_eV": -5.6, "upper_mark_eV": -0.6}, "Ir 5d": {"electrons_per_atom": 8.3, "centre_eV": -3.27, "lower_mark_eV": -5.3, "upper_mark_eV": -1.8}, "Pt 5d": {"electrons_per_atom": 9.1, "centre_eV": -4.26, "lower_mark_eV": -5.6, "upper_mark_eV": -2.2}}, "states_at_the_fermi_level_per_eV_per_atom": 0.64, "mean_states_per_eV_per_atom_in_ranges_from_the_fermi_level": {"−1.5 to 0 eV": 0.34, "−0.3 to 0 eV": 0.7, "0 to 0.3 eV": 0.62, "0 to 1.5 eV": 1.06}, "shares_at_the_fermi_level_percent": {"Ti 3d": 32, "Ir 5d": 25, "Pt 5d": 23, "the rest": 20}, "states_at_the_fermi_level_per_eV_per_atom_of_its_element": {"Ti 3d": 0.82, "Ir 5d": 0.65, "Pt 5d": 0.58}}, "structure": {"cell": {"a": 6.229}, "sites": [["Mg", "4a", 0, 0, 0], ["Ti", "4b", 0.5, 0.5, 0.5], ["Ir", "4c", 0.25, 0.25, 0.25], ["Pt", "4d", 0.75, 0.75, 0.75]], "relaxed_in": "r²SCAN", "starting_structure": "a calculated one from the Alexandria database"}, "ground_state": {"method": "r²SCAN", "program": "our DFT code", "energy_above_hull_meV_per_atom": 94, "magnetic_order": "none"}, "notes_on_the_results": {"notes": ["Within 1.5 eV of the Fermi level the density of states, per eV and atom and averaged over about 0.1 eV, is highest (2.01) at +1.45 eV. Within 1.5 eV of the Fermi level it is lowest (0.055) at −0.55 eV."]}, "run_times": {"this_property": ["Our DFT code, r²SCAN single point with density of states (4 atoms, 10×10×10 k-mesh, 18×18×18 k-mesh for the density of states): 33 s on 4 vCPUs (Intel Xeon)."]}}